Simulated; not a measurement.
{"film": "amorphous Ga₂O₃", "defect": "an added water molecule", "series": "Water molecules in amorphous Ga₂O₃, from site to site", "method": "Plane-wave PAW DFT in our DFT code, at the one k-point (¼, ¼, ¼) and at the film's own fixed lattice. r²SCAN found the structures, with the middle of a smooth cutoff at 330 eV in the searches and then at 540 eV. HSE06, DD-PBE0 and HISS are single points at those structures, at 510 eV. DD-PBE0 has 1/ε∞ = 0.307 of exact exchange, by the film's calculated ε∞, and HISS is a double range-separated hybrid. An even number of electrons was relaxed without spin, and then tested for a lower magnetic state in r²SCAN, but not in the hybrids. \"HSE06, relaxed\" is no single point, but has each structure converged again in HSE06. At each charge DFT relaxed starting structures about the site. Where a first round of those gave a form of the wanted sort, with an even number of electrons, a learned potential proposed more. The lowest form of that sort was taken, which needn't be the lowest in the cell. Where hops were searched, it then settled, step by step, into any lower minimum that it reaches with its charge kept, either over less than 0.2 eV or, if that minimum is no hop away, by a way no higher than its lowest hop. The film wasn't annealed about it. Only the neutral molecule was searched, whole or split into two hydroxyls. For those, each H in turn was also tried on every O within 6 Å of the chosen one, so they needn't be neighbours. The first starts lay within about 3.5 Å of the chosen O, and were followed wherever they relaxed to. No dispersion correction was added, which would lower a molecule's energy in the film. Its turning and rattling are treated as harmonic vibrations, which is crude in a wide void. A formation energy counts from the free molecule at rest. The edges are from a 2×2×2 mesh through Γ. Electrons that spread over more than a quarter of the atoms are the band's, and give no value. Atoms' charges and spins, lengths and harmonic wavenumbers are r²SCAN's, the last with all but the defect's own atoms held. A free energy adds the ideal gases, those atoms' modes and an O₂'s spin states, less the chosen O's three modes for each O of the film that those atoms include or replace, and no other change in the film's vibrations or edges. To see whether the glass itself had relaxed, each of r²SCAN's forms was undone and relaxed, which can miss a gain. A form one hop away wasn't, and may include one. It's the end of a hop that was recorded, and others may end lower. In, Ga and Zn count as bonded to O, F or N within 2.65, 2.35 and 2.5 Å, and to Cl within 0.35 more. Two anions are bonded within 2.1 Å, or 2.3 with Cl. A metal's count of O leaves out an added O₂. Its bond to O is broken or made if it passes that length by 0.15 Å on both sides. Coordinates are in Å from the middle of the defect's anions, or from the O that has most of a lone hole, as are a form's distances to the chosen site and to other forms. The film's change leaves out any atom that is added or taken out, with its bonds.", "film's_making": "The film is modelled by 8 cubic, periodic and stoichiometric cells of 180 atoms, with no surface and no hydrogen of their own. A learned potential cooled each from a melt, at 10 K/ps from 1,900 to 700 K, at no pressure. r²SCAN relaxed the cells to zero pressure, though a cube keeps a shear stress of about 1 GPa, and aged them: it put a vacancy (neutral, and +2) or a proton at each O, or a hydride beside each metal atom, relaxed, undid that and relaxed again, and kept any form that was over 0.04 eV lower with no O–O or metal–metal bond. A wider search can still find lower ones. A sputtered or ALD film isn't made so, and its structure may differ.", "known_errors": "At 30 sites of ten such defects in three compositions, r²SCAN's search was repeated with up to twice the starts and other random shakes. Of their 55 forms, 51 kept their energy within 0.05 eV. The other four differed by 0.3 to 0.5 eV (20 to 35% of r²SCAN's mean gap), two each way, so a search can miss a lower form. In cells four times as large, relaxed again in r²SCAN at the lower cutoff and with no new search, 55 formation energies moved by 0.13 eV, and 39 levels by 0.12 (root mean squares; both about 9% of that gap). Those of charged added O, of two holes and of two trapped electrons moved by up to 0.5. At the same structures, 16 r²SCAN levels differed in VASP by 0.04 eV, and 47 formation energies by 0.08 (root mean squares; 3 and 6% of that gap).", "lab_check": "No energy or level of this defect in an amorphous film was compared with a measurement, so those and their trends with composition are unchecked. In crystals, the enthalpies of making Zn(OH)₂, GaOOH and In(OH)₃ from their metals' oxides and water vapour were compared with measured ones, at 298 K and with r²SCAN's harmonic modes. HSE06's were 20% off (0.14 eV for each H₂O; a root mean square), within our bar of 0.2 eV, DD-PBE0's 19%, HISS's 18% and r²SCAN's 6%. HSE06's changes between metals were off by 97% of the measured changes (0.2 eV), which misses our bar of 50%, mostly as it binds GaOOH's water too weakly. The other hybrids' were about as far off, and r²SCAN's by 25%.", "cell": {"atoms": "Ga72 O108", "side_Å": 12.91, "film's_density_g/cm³": 5.26}, "site": "cell 6, site 110, an O that was chosen beside its cell's widest void, though its defect then led to a lower form of the cell", "cell's_gap_eV": {"r²SCAN": 2.27, "HSE06": 3.42, "DD-PBE0": 4.72, "HISS": 4.46, "HSE06, relaxed": 3.44}, "charges": [{"charge": "0", "starting_structures": "181", "it_is": "two hydroxyls", "its_anions": [{"atom": "O", "its_metals_(and_how_many_O_each_has)": "Ga at 1.82 Å (4 O), Ga at 2.08 Å (6 O)", "Bader_charge_e": -1.28}, {"atom": "O", "its_metals_(and_how_many_O_each_has)": "Ga at 1.88 Å (6 O), Ga at 1.98 Å (5 O)", "Bader_charge_e": -1.28}], "hydrogen": [{"nearest_O_Å": 0.967, "next_O_Å": 2.23, "between_those_O_Å": 3.15, "nearest_O's_metals": "Ga at 1.88 Å (6 O), Ga at 1.98 Å (5 O)", "other_H_Å": 2.781, "Bader_charge_e": 0.61}, {"nearest_O_Å": 0.971, "next_O_Å": 1.87, "between_those_O_Å": 2.73, "nearest_O's_metals": "Ga at 1.82 Å (4 O), Ga at 2.08 Å (6 O)", "other_H_Å": 2.781, "Bader_charge_e": 0.62}], "from_the_chosen_site_Å": 3.06, "film's_change": {"furthest_move": "O by 0.34 Å"}, "atoms_within_3.5_Å_xyz": "O -0.55 0.55 -1.13; O 0.55 -0.55 1.13; Ga 1.04 0.97 0.14; H -1.30 0.17 -0.64; H 0.61 -1.39 0.65; O 2.28 0.09 -1.08; O 0.01 2.41 0.86; Ga -0.61 -0.07 -2.84; Ga -0.31 -0.73 2.91; O -2.10 0.75 2.07; O -1.50 -1.87 1.92; O -2.90 -0.78 -0.73; O 1.54 2.55 -1.09; O 2.63 1.15 1.46; O 1.39 -2.87 -0.82; Ga -2.94 -0.83 1.33; Ga 2.30 -1.55 -1.95; O 0.95 -0.92 -3.20; O 0.44 1.01 3.31", "its_own_atoms'_wavenumbers_cm⁻¹": [3715, 3613, 1028, 988, 636, 609, 560, 456, 389, 325, 257, 189], "formation_energy_eV": {"r²SCAN": -1.58, "HSE06": -1.3, "DD-PBE0": -1.4, "HISS": -1.56, "HSE06, relaxed": -1.3}, "to_add_for_a_free_energy_eV": {"against": "0.01 bar of H₂O", "100 °C": 0.85}, "lowest_form_of_the_other_sort": {"it_is": "a whole molecule", "its_anions": [{"atom": "O", "its_metals_(and_how_many_O_each_has)": "Ga at 1.97 Å (6 O)", "Bader_charge_e": -1.3}], "hydrogen": [{"nearest_O_Å": 0.986, "next_O_Å": 1.73, "between_those_O_Å": 2.69, "nearest_O's_metals": "Ga at 1.97 Å (6 O)", "other_H_Å": 1.587, "Bader_charge_e": 0.64}, {"nearest_O_Å": 1.024, "next_O_Å": 1.46, "between_those_O_Å": 2.46, "nearest_O's_metals": "Ga at 1.97 Å (6 O)", "other_H_Å": 1.587, "Bader_charge_e": 0.65}], "from_the_chosen_site_Å": 2.81, "film's_change": {"furthest_move": "O by 0.92 Å", "move_over_0.5_Å": "1 O and 1 Ga", "bonds_broken": "2 Ga–O", "bonds_made": "1 Ga–O"}, "atoms_within_3.5_Å_xyz": "O 0.00 0.00 0.00; H 0.46 -0.75 -0.44; H -0.85 -0.41 0.39; Ga 0.42 1.81 -0.65; O -1.85 -0.94 1.31; O 1.74 0.92 -1.79; O 0.87 -2.10 -1.44; Ga -0.82 -0.10 2.69; O 2.04 1.88 0.76; O -1.05 1.89 -1.97; O 1.05 -0.52 2.79; O -0.13 1.65 2.61; Ga 1.69 1.20 2.41; Ga 1.78 -0.72 -2.61; O -0.48 3.20 0.27; O -2.64 1.61 1.40; Ga -3.39 0.03 0.66", "its_own_atoms'_wavenumbers_cm⁻¹": [3304, 2560, 1685, 1055, 880, 682, 473, 294, 183], "formation_energy_eV": {"r²SCAN": -1.18, "HSE06": -0.92, "DD-PBE0": -1.0, "HISS": -1.14, "HSE06, relaxed": -0.92}, "to_add_for_a_free_energy_eV": {"against": "0.01 bar of H₂O", "100 °C": 0.84}}}], "two_hydroxyls_over_the_whole_molecule_eV": {"r²SCAN": -0.41, "HSE06": -0.39, "DD-PBE0": -0.41, "HISS": -0.42, "HSE06, relaxed": -0.39}, "notes": ["Adding this defect and undoing it lowered the cell by 0.30 eV in r²SCAN, so the search began again from the lower cell, in which the chosen O may have moved, and all values are counted from that."], "note_on_the_runs": "A run of rough relaxations has up to four, with the time of all and the steps of the longest.", "run_times": ["rough r²SCAN relaxations of a search, in our DFT code, 148 runs (180 to 183 atoms): 67 to 2,990 s each on 4 vCPUs (AMD EPYC, Intel Xeon).", "relaxations with a learned potential, and not DFT, 3 runs (183 atoms): 5 to 9 s each on one shared H100.", "r²SCAN relaxation and single point, in our DFT code, 6 runs (180 to 183 atoms): 205 to 487 s each on 8 vCPUs (AMD EPYC, Intel Xeon).", "single points in HSE06, DD-PBE0, HISS, with the search for lower states, in our DFT code, 3 runs (180 to 183 atoms): 41 to 50 s each on one H100.", "HSE06 relaxation and single point, in our DFT code, 3 runs (180 to 183 atoms): 22 to 26 s each on one H100.", "r²SCAN force constants by finite differences, in our DFT code, 3 runs (180 to 183 atoms): 245 to 1,017 s each on 8 vCPUs (AMD EPYC, Intel Xeon).", "the molecule H₂O in each method, with its modes, in our DFT code (3 atoms): 365 s on 8 vCPUs (Intel Xeon).", "rough r²SCAN relaxations of a search, in our DFT code (180 atoms): 62 s on 8 vCPUs (AMD EPYC).", "single points in r²SCAN, HSE06, DD-PBE0, HISS, with the search for lower states, in our DFT code (180 atoms): 130 s on one H100.", "single points in HSE06, with the search for lower states, in our DFT code (180 atoms): 45 s on one H100."]}